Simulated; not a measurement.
{"material": "amorphous Sb₃₆Ge₁₉Te₂₈S₁₇", "nominal_atomic_percent": {"Ge": 19.0, "S": 17.0, "Sb": 36.0, "Te": 28.0}, "how_its_cells_were_made": "A learned potential (a NEP) cooled 6 melts of about 100 atoms (starting temperature 1200 K) at 0.7 K/ps, under 0.3 GPa, and another, PET-MAD, annealed them. VASP, in r²SCAN+rVV10 without spin, then relaxed each glass's atoms and volume at 0 K. The melts were cooled under a load, which was chosen to bring six trial glasses near their measured densities. So fast a quench leaves more disorder than a real glass has, and the composition may really crystallise or unmix.", "cell": "Number 3 of 6. One cell's values scatter about the glass's.", "atoms_in_the_cell": {"Ge": 19, "S": 17, "Sb": 36, "Te": 28}, "structure": {"method": "A learned potential's quench, last relaxed in r²SCAN+rVV10 by our DFT code.", "cubic_cell_side_angstrom": 14.469, "positions_angstrom": {"Ge": [[5.78, 11.27, 0.24], [9.16, 7.86, 9.78], [8.06, 6.49, 0.36], [0.94, 10.79, 1.22], [11.46, 10.82, 12.11], [6.1, 7.04, 11.49], [8.67, 10.39, 0.21], [14.07, 0.78, 4.47], [0.78, 1.16, 8.16], [8.77, 4.07, 1.0], [0.36, 5.91, 13.01], [0.74, 2.16, 14.06], [13.27, 2.68, 10.9], [3.36, 12.19, 6.51], [3.27, 9.16, 13.29], [7.43, 2.25, 11.24], [4.28, 6.89, 8.2], [9.12, 11.38, 5.75], [9.34, 10.02, 11.08]], "S": [[13.54, 4.76, 7.74], [7.62, 6.98, 2.57], [7.08, 12.38, 5.6], [8.25, 6.43, 11.43], [8.51, 0.14, 11.68], [12.92, 4.76, 13.65], [5.53, 13.39, 8.72], [13.14, 1.11, 9.13], [7.7, 10.42, 12.57], [2.94, 8.43, 6.73], [0.11, 10.12, 8.21], [5.3, 1.15, 11.38], [6.03, 13.59, 14.16], [7.65, 0.2, 2.61], [1.5, 3.79, 12.56], [2.4, 9.08, 1.02], [4.08, 11.28, 13.16]], "Sb": [[6.4, 13.32, 11.61], [13.0, 9.63, 1.51], [14.31, 13.61, 6.55], [0.57, 7.81, 7.43], [5.91, 3.44, 4.48], [1.12, 9.92, 11.63], [14.2, 3.33, 1.78], [3.93, 2.8, 1.22], [0.96, 5.92, 1.4], [7.49, 5.07, 8.12], [8.35, 0.26, 0.14], [11.52, 12.78, 6.72], [4.37, 1.1, 8.8], [2.73, 8.56, 4.1], [12.39, 11.37, 3.8], [1.8, 12.82, 2.8], [3.33, 5.83, 3.13], [10.84, 5.39, 12.52], [5.61, 10.63, 6.44], [9.97, 1.48, 3.63], [1.76, 2.16, 3.45], [3.54, 5.03, 13.51], [9.75, 8.14, 3.03], [12.1, 10.38, 8.26], [10.61, 13.82, 9.29], [3.47, 12.02, 9.2], [6.69, 2.45, 7.09], [0.93, 4.07, 9.09], [5.43, 9.49, 3.79], [13.79, 7.45, 3.29], [13.12, 8.75, 12.66], [5.38, 0.97, 3.15], [11.44, 3.0, 7.69], [8.59, 4.06, 3.72], [1.15, 11.35, 5.2], [1.4, 4.63, 4.92]], "Te": [[12.38, 2.8, 4.82], [10.2, 8.02, 14.41], [8.97, 8.54, 5.97], [10.59, 3.09, 10.74], [6.97, 2.75, 14.0], [13.42, 0.82, 12.81], [11.89, 7.15, 10.49], [2.0, 14.25, 10.17], [5.76, 8.87, 9.72], [10.8, 12.11, 14.24], [11.85, 8.79, 5.77], [9.96, 5.31, 6.88], [11.45, 5.84, 3.17], [9.07, 1.08, 6.77], [3.12, 4.24, 7.08], [12.81, 12.38, 10.5], [10.75, 2.28, 0.86], [2.82, 0.64, 14.31], [13.28, 13.83, 2.36], [9.72, 11.84, 3.2], [8.67, 11.71, 9.2], [5.58, 7.55, 14.04], [4.64, 11.98, 2.74], [6.19, 6.7, 6.16], [3.48, 0.28, 6.03], [1.48, 6.95, 9.94], [4.87, 4.73, 11.03], [0.54, 12.05, 13.44]]}}, "density": {"method": "The volume that VASP's r²SCAN+rVV10 gave after the learned potential's quench.", "known_error": "It was about 4% under the measured density in 32 chalcogenide glasses and films.", "g_per_cm3": 5.42}, "thermal_conductivity": {"method": "Calculated by the harmonic theory of Allen and Feldman, in r²SCAN+rVV10 without spin, by our plane-wave PAW DFT code. That relaxed the cell's atoms again at its volume, to 0.003 eV/Å, and found its force constants by perturbation theory, at 300 eV and Γ. They were interpolated to 4×4×4 wavevectors. The long-ranged forces of the Born charges are left out in this cell, where the filled and empty levels at that k-point, which may be a defect's, lie within 0.5 eV, and the levels there are smeared by 0.05 eV. A mode's diffusivity sums its couplings to the others by the heat flux, and we gave that sum's delta function a Gaussian's standard deviation of 0.35 meV, which is four spacings of the lower half of the modes. The modes have Bose–Einstein statistics, and the structure is frozen at every temperature. Anharmonicity, the long free paths of sound waves, any electrons' heat and a film's interfaces are left out.", "known_error": "It usually reads low, and it failed its check on changes. For about 35 chalcogenide glasses and films at room temperature, it gave a median of about 0.75 of the measured value, and 0.6 to 1.15 for eight in ten. Most bulk selenides read about 0.7, as did Ge₂Sb₂Te₅, the best-measured film, while one laboratory's films and two Te-rich glasses mostly read high. It followed the changes among bulk Ge–Ga–Se glasses, but among like tellurides it did worse than assuming none. Other temperatures are unchecked, and many such glasses soften or crystallise below 600 K.", "at_300_k_w_per_m_k": 0.16, "along_x_y_and_z_at_300_k_w_per_m_k": [0.167, 0.147, 0.165], "by_temperature_w_per_m_k": {"100 K": 0.148, "150 K": 0.155, "200 K": 0.158, "250 K": 0.159, "300 K": 0.16, "400 K": 0.16, "500 K": 0.161, "600 K": 0.161}}, "run_times": ["r²SCAN+rVV10 relaxation, perturbation theory and Allen–Feldman sums in our DFT code (100 atoms): 1,012 s on 16 vCPUs (AMD EPYC)."]}